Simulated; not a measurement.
{"formula": "Sc6CoAg2", "space_group": "Amm2", "property": "Bader charges", "method": {"name": "r²SCAN, with Bader's analysis of the density", "program": "our DFT code", "known_error": "In our tests on over 100 crystals, our DFT code's and VASP's mean charges of an element differed by 0.01 e in the median, and by about 0.3 e at most, in perchlorates, where our DFT code's match a calculation with all the electrons."}, "notes": ["Sites are numbered by element in the order of the structure's list, and are given only where an element's atoms differ by 0.05 e or more.", "A Bader charge is not an oxidation state: in a salt it's usually smaller, and in an alloy it also counts how the atoms share the space.", "Our own script averages the atoms' charges, and gives any maximum of the density on a bond between two like atoms of a non-metal or metalloid to those atoms.", "Electrons between the atoms, as in an electride, count as an atom's unless the density has a maximum there.", "The remaining notes are on the crystal's structure and ground state.", "r²SCAN puts the magnetic metals Cr, Fe and Co too low in energy beside many of their compounds, so one that has been made can seem unstable, most of all where that element is among its competing phases.", "r²SCAN can give a metal moments that are too large, or that the real one lacks, and can choose the wrong order."], "values": {"mean_charges_e": {"Sc": 1.22, "Co": -2.95, "Ag": -2.17}, "charges_of_unlike_sites_e": {"Sc1": 1.34, "Sc2": 1.13, "Sc3": 1.22, "Sc4": 1.19}, "mean_basin_volumes_Å3": {"Sc": 14.6, "Co": 31.1, "Ag": 34.6}}, "structure": {"cell": {"a": 3.424, "b": 14.384, "c": 7.647}, "sites": [["Sc", "2a", 0, 0, 0], ["Sc", "2b", 0.5, 0, 0.3746], ["Sc", "4d", 0, 0.1947, 0.383], ["Sc", "4e", 0.5, 0.1237, 0.7139], ["Co", "2a", 0, 0, 0.6384], ["Ag", "4e", 0.5, 0.1671, 0.0862]], "relaxed_in": "r²SCAN", "starting_structure": "a calculated one from the Alexandria database"}, "ground_state": {"method": "r²SCAN", "program": "our DFT code", "energy_above_hull_meV_per_atom": 63, "magnetic_order": "ferrimagnetic"}, "run_times": {"this_property": ["Our DFT code, r²SCAN single point with Bader charges (9 atoms, 540 k-points, spin-polarised): 63 s on 16 vCPUs (AMD EPYC)."]}}